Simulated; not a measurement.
{"what": "The passage of one Mg atom through monolayer 1T-SnS₂ with one S vacancy in the upper face.", "series": ["Metals through monolayer 1T-SnS₂ with one S vacancy in the upper face (the metal changes)", "Mg through openings in monolayer 1T-SnS₂ (the opening changes)", "Mg through sheets with one chalcogen vacancy in the upper face (the sheet changes)"], "method": "Plane-wave PAW DFT in our DFT code, with a smooth cutoff about 330 eV, Gaussian smearing of 0.01 eV, a dipole correction and a search for lower electronic states at each minimum and top. Structures, and every value that names no other method, are from r²SCAN+rVV10 on Γ alone, at its own lattice constant. The values of HSE06+rVV10, rev-vdW-DF2, RPBE are single points at those structures, and not their own minima or saddles. HSE06's rVV10 has our DFT code's own fitted damping. RPBE has no dispersion. Each value under energies includes the change that r²SCAN+rVV10 gave on a Γ-centred 3×3 k-mesh. The periodic cell is neutral, with one guest, and the sheet free-standing, with no substrate, metal film or field. Energies are static, with no zero-point or thermal terms, and with collinear spin and no spin–orbit coupling.", "search": "The learned potential PET-MAD-S 1.6 proposed the structures: it dropped the atom on up to ten spots of each face (or of one, where they're alike) and put it at 16 random places in the sheet, all within 2.7 Å of the defect's middle, and relaxed 14 ways through, of which 2 had their minima relaxed in DFT. The minima and tops given here were then relaxed in r²SCAN+rVV10, with every atom free and the cell fixed, the tops by a climbing elastic band. The atom was also dropped into the widest channel, and straight over the potential's best landing, in r²SCAN+rVV10 itself. The path is the lowest over all those hops, which may be joined through copies by symmetry. Hops that looked far lower than the highest weren't climbed. No path was tried on which the atom stays behind in place of one of the sheet's, so a lower route may exist.", "lab_check": "The barriers are unchecked, as we found no measured one for a metal's passage through a known opening. Against related measurements, mostly on supported sheets or bulk crystals, r²SCAN+rVV10 missed two of our marks. Taking a top under the free atom's energy plus 0.3 eV as passable, it gave 4 of 5 reported outcomes (3 of them inferred with DFT's help), but not the only one that was blocked, Au at bilayer silica. For K on graphene it gave a binding 46% (0.46 eV) stronger, and a height just over 7% lower, than those on graphite, against marks of 25% and 7%. It met our marks on 6 bond lengths in graphene's holes (1.2% off on average; 4 are EXAFS fits of N-doped carbon powders) and on adatoms' sites and magnetism (5 of 6 right, but not Co's site).", "known_errors": "The search can miss a lower path or minimum. A second one, with other random starts and twice the effort, moved 5 of 58 random cases' barriers by over 0.1 eV: one down by 0.4 eV (53%), and four up by 8 to 14%. Another learned potential led DFT to a barrier over 0.1 eV lower in 2 of 27 (by 4 to 5%), and to such a deeper minimum in 1 of 28 (by 7% of its binding). Cells about twice as large moved 10 barriers by 0.05 eV on average (1.5% of their mean, but 45% of the smallest), and their binding energies by up to 7%, though the cases that depend most on the k-mesh weren't among them. In 4 cases VASP, on the same structures, differed by up to 0.02 eV in the barrier (at most 8%) and up to 0.13 eV in the binding energy (29% of that one).", "definitions": "A minimum counts if the guest has pulled none of the sheet's atoms from its place and lies within 3.5 Å of the defect's axis, or else only where no other was found. A landing is the lowest such one that an atom dropped from that side relaxed into, which can lie within the sheet, or at which the proposed paths stopped at over 2.0 Å from the middle on that side, if the way from there has the same top. A barrier is the path's top over that landing, so it leaves out the energy to get away again afterwards. The binding energy is the free atom's and the empty sheet's, less that of the deepest minimum that counts, which needn't lie on the path. A height is over the sheet's middle plane, as that lies about the atom. The solid metal is hcp Mg. An atom is out of its place if it has lost over half of its bonds or, except at a landing, if the guest has taken its site. Such exchanges weren't searched for, and can lie much deeper.", "empty_sheet": {"cell": "Sn16S31", "unstrained_lattice_constant_A": 3.655, "faces_are_alike": false, "widest_straight_channel_radius_to_the_nuclei_A": 1.97, "cell_moment_muB": {"r²SCAN+rVV10": 0.0, "HSE06+rVV10": 0.0, "rev-vdW-DF2": 0.0, "RPBE": 0.0}, "highest_filled_and_lowest_empty_level_from_the_upper_vacuum_eV": {"r²SCAN+rVV10": [-6.21, -5.1], "HSE06+rVV10": [-6.47, -4.92]}, "about": "This is the lowest form that was found from starts near the plain cut. One whose atoms have hopped to other sites could be lower.", "largest_move_as_the_opening_relaxed_A": 0.54}, "free_atom_moment_muB": {"r²SCAN+rVV10": 0.0, "HSE06+rVV10": 0.0, "rev-vdW-DF2": 0.0, "RPBE": 0.0}, "outcome": "A trap lies on the path, out of which the atom has to climb about 2.0 eV in r²SCAN+rVV10, more than the barrier from above. On the way from below the atom meets a trap, out of which it has to climb about 2.4 eV in r²SCAN+rVV10, more than the barrier from that side.", "energies": {"barrier_from_above_eV": {"r²SCAN+rVV10": 0.67, "HSE06+rVV10": 0.78, "rev-vdW-DF2": 0.59, "RPBE": 0.54}, "barrier_from_below_eV": {"r²SCAN+rVV10": 1.29, "HSE06+rVV10": 1.36, "rev-vdW-DF2": 1.24, "RPBE": 1.17}, "binding_energy_eV": {"r²SCAN+rVV10": 3.0, "HSE06+rVV10": 2.84, "rev-vdW-DF2": 2.71, "RPBE": 2.33}, "top_over_the_free_atom_eV": {"r²SCAN+rVV10": -1.71, "HSE06+rVV10": -1.48, "rev-vdW-DF2": -1.46, "RPBE": -1.16}, "deepest_minimum_over_the_solid_metal_eV": {"r²SCAN+rVV10": -1.19}, "top_over_the_solid_metal_eV": {"r²SCAN+rVV10": 0.1}, "deepest_minimum_over_an_adatom_on_the_perfect_sheet_eV": {"r²SCAN+rVV10": -0.65, "HSE06+rVV10": -0.67, "rev-vdW-DF2": -0.56, "RPBE": -0.59}, "top_over_an_adatom_on_the_perfect_sheet_eV": {"r²SCAN+rVV10": 0.64, "HSE06+rVV10": 0.69, "rev-vdW-DF2": 0.68, "RPBE": 0.58}}, "landing_from_above": {"height_A": 2.21, "nearest_neighbours_A": {"S": [2.35, 2.36], "Sn": [2.71]}, "guest_hirshfeld_moment_muB": 0.0, "guest_bader_charge_e": 1.63, "sheet_bonds_opened": ["S–Sn from 2.54 to 3.57 Å", "S–Sn from 2.57 to 3.53 Å"], "largest_move_of_a_sheet_atom_A": 0.7, "cell_moment_muB": {"r²SCAN+rVV10": 0.0, "HSE06+rVV10": 0.0, "rev-vdW-DF2": 0.0, "RPBE": 0.0}, "highest_filled_and_lowest_empty_level_from_the_upper_vacuum_eV": {"r²SCAN+rVV10": [-5.64, -4.68], "HSE06+rVV10": [-5.87, -4.51]}}, "landing_from_below": {"nearest_neighbours_A": {"S": [2.33, 2.38, 2.4], "Sn": [2.98]}, "guest_hirshfeld_moment_muB": 0.0, "guest_bader_charge_e": 1.67, "sheet_bonds_opened": ["S–Sn from 2.55 to 3.52 Å", "S–Sn from 2.44 to 3.32 Å"], "largest_move_of_a_sheet_atom_A": 1.15, "cell_moment_muB": {"r²SCAN+rVV10": 0.0, "HSE06+rVV10": 0.0, "rev-vdW-DF2": 0.0, "RPBE": 0.0}, "highest_filled_and_lowest_empty_level_from_the_upper_vacuum_eV": {"r²SCAN+rVV10": [-5.83, -5.03], "HSE06+rVV10": [-6.02, -4.85]}}, "top_of_the_path": {"nearest_neighbours_A": {"S": [2.45, 2.51], "Sn": [2.84]}, "guest_hirshfeld_moment_muB": 0.02, "guest_bader_charge_e": 1.56, "sheet_bonds_opened": ["S–Sn from 2.57 to 3.61 Å"], "largest_move_of_a_sheet_atom_A": 0.87, "cell_moment_muB": {"r²SCAN+rVV10": 0.0, "HSE06+rVV10": 0.0, "rev-vdW-DF2": 0.0, "RPBE": 0.0}, "highest_filled_and_lowest_empty_level_from_the_upper_vacuum_eV": {"r²SCAN+rVV10": [-5.61, -5.15], "HSE06+rVV10": [-5.8, -5.02]}, "energy_of_bending_the_sheet_alone_eV": 1.92}, "lower_minimum_with_an_atom_of_the_sheet_out_of_its_place": {"under_the_deepest_that_counts_eV": 1.1, "height_A": -0.21, "from_the_axis_A": 2.36, "nearest_neighbours_A": {"S": [2.48, 2.52, 2.54, 2.55, 2.57]}, "sheet_bonds_opened": ["S–Sn from 2.54 to 5.79 Å", "S–Sn from 2.57 to 5.70 Å", "S–Sn from 2.45 to 4.70 Å"], "sheet_bonds_made": ["S–Sn from 4.64 to 2.63 Å"]}, "path": {"about": "From above to below, in r²SCAN+rVV10, without the finer mesh. Energies count from the landing from above, and the images' include the smearing's entropy.", "steps": [{"minimum_eV": 0.0, "height_A": 2.21, "nearest_neighbours_A": {"S": [2.35, 2.36], "Sn": [2.71]}}, {"hop": "climbed", "top_eV": 0.72, "images_height_A": [2.21, 2.36, 2.1, 1.86, 1.14], "images_eV": [0.0, 0.1, 0.73, 0.32, 0.14], "images_cell_moment_muB": [0, 0, 0, 0, 0]}, {"minimum_eV": 0.14, "height_A": 1.14, "nearest_neighbours_A": {"S": [2.45, 2.53, 2.59], "Sn": [2.88]}}, {"hop": "climbed", "top_eV": 0.67, "images_height_A": [1.14, 1.13, 1.06, 0.97, 0.83, 0.6, 0.21, 0.1], "images_eV": [0.14, 0.27, 0.67, 0.15, -0.44, -1.07, -1.43, -1.55], "images_cell_moment_muB": [0, 0, 0, 0, 0, 0, 0, 0]}, {"minimum_eV": -1.55, "height_A": 0.1, "nearest_neighbours_A": {"S": [2.48, 2.5, 2.62, 2.62, 2.63]}}, {"hop": "climbed", "top_eV": -1.23, "images_height_A": [0.1, 0.05, -0.02, -0.06, -0.11, -0.21], "images_eV": [-1.55, -1.42, -1.23, -1.39, -1.67, -1.72], "images_cell_moment_muB": [0, 0, 0, 0, 0, 0]}, {"minimum_eV": -1.72, "height_A": -0.21, "nearest_neighbours_A": {"S": [2.48, 2.52, 2.54, 2.55, 2.57]}}, {"hop": "climbed", "top_eV": 0.31, "images_height_A": [-0.21, -0.27, -0.2, -0.27, -0.34, -0.5, -0.95, -1.5, -1.18], "images_eV": [-1.72, -0.82, -0.08, -0.04, 0.16, 0.31, 0.01, -0.7, -1.12], "images_cell_moment_muB": [0, 0, 0, 0, 0, 0, 0, 0, 0]}, {"minimum_eV": -1.12, "height_A": -1.18, "nearest_neighbours_A": {"S": [2.37, 2.38, 2.4, 2.59]}}, {"hop": "not climbed, as it looked far lower than the highest"}, {"minimum_eV": -1.34, "height_A": -0.16, "nearest_neighbours_A": {"S": [2.45, 2.48, 2.48, 2.56, 2.57]}}, {"hop": "not climbed, as it looked far lower than the highest"}, {"minimum_eV": -1.06, "height_A": -1.21, "nearest_neighbours_A": {"S": [2.34, 2.38, 2.44, 2.62]}}, {"hop": "climbed", "top_eV": -0.58, "images_height_A": [-1.21, -1.82, -2.43, -2.42, -2.68], "images_eV": [-1.06, -0.86, -0.58, -0.7, -0.62], "images_cell_moment_muB": [0, 0, 0, 0, 0], "its_dips_relaxed": [{"minimum_eV": -1.12, "height_A": -1.18, "nearest_neighbours_A": {"S": [2.37, 2.38, 2.4, 2.59]}}]}, {"minimum_eV": -0.62, "nearest_neighbours_A": {"S": [2.33, 2.38, 2.4], "Sn": [2.98]}}], "crosses_this_far_from_the_axis_A": 2.3, "higher_paths_tops_eV": [1.07]}, "structures": {"about": "Cartesian positions in Å, from r²SCAN+rVV10, of the guest and of 24 of the sheet's atoms about its way.", "cell": [[14.62, 0.0, 0.0], [-7.31, 12.662, 0.0], [0.0, 0.0, 17.0]], "empty": ["Sn -1.66 0.96 0.51", "S -1.89 -1.12 -1.50", "S -1.78 3.39 1.67", "S -3.45 1.99 -1.14", "Sn -0.08 -2.30 -0.35", "S 1.70 -3.05 1.30", "S 0.00 -4.39 -1.63", "Sn 1.95 1.22 -0.35", "S 3.49 0.05 1.30", "S 1.73 -1.00 -1.58", "Sn -0.02 4.22 0.03", "S 1.86 3.09 1.40", "S 0.03 2.20 -1.50", "S -1.86 5.27 -1.41", "Sn 3.62 -2.09 -0.10", "S 3.64 -4.22 -1.51", "Sn 5.52 1.06 -0.05", "S 5.47 -1.04 -1.51", "Sn 3.67 4.26 -0.01", "S 3.81 2.20 -1.63", "S 1.82 5.29 -1.45", "S -3.83 -0.15 1.67", "Sn -3.67 -2.10 0.03", "S -1.75 -3.16 1.40"], "landing_from_above": ["Mg 2.11 1.21 2.01", "Sn -1.71 1.01 0.32", "S -1.86 -1.13 -1.62", "S -1.82 3.37 1.63", "S -3.53 2.04 -1.25", "Sn -0.06 -2.34 -0.53", "S 1.65 -2.99 1.24", "S -0.01 -4.47 -1.70", "Sn 1.58 0.99 -0.64", "S 3.95 -0.23 1.74", "S 1.85 -1.20 -1.81", "Sn -0.04 4.25 0.06", "S 1.81 3.54 1.80", "S -0.09 2.40 -1.69", "S -1.86 5.30 -1.43", "Sn 3.65 -2.11 -0.04", "S 3.65 -4.21 -1.51", "Sn 5.50 1.06 0.12", "S 5.47 -1.01 -1.41", "Sn 3.64 4.23 0.15", "S 3.72 2.15 -1.39", "S 1.85 5.27 -1.35", "S -3.75 -0.15 1.58", "Sn -3.65 -2.10 -0.05", "S -1.71 -3.12 1.29"], "landing_from_below": ["Mg 1.66 1.05 -2.23", "Sn -1.70 1.02 0.25", "S -1.85 -1.11 -1.66", "S -1.80 3.40 1.58", "S -3.58 2.05 -1.29", "Sn -0.04 -2.32 -0.58", "S 1.67 -2.99 1.17", "S -0.02 -4.47 -1.73", "Sn 1.71 1.03 0.75", "S 3.81 -0.16 1.62", "S 1.88 -1.29 -1.88", "Sn -0.02 4.27 0.02", "S 1.82 3.39 1.68", "S -0.18 2.36 -1.63", "S -1.85 5.32 -1.45", "Sn 3.68 -2.10 -0.10", "S 3.68 -4.22 -1.54", "Sn 5.53 1.03 0.12", "S 5.50 -1.00 -1.46", "Sn 3.64 4.27 0.13", "S 3.59 2.07 -1.25", "S 1.86 5.27 -1.40", "S -3.77 -0.16 1.57", "Sn -3.64 -2.09 -0.06", "S -1.69 -3.10 1.26"], "top_of_the_path": ["Mg 1.13 0.81 1.65", "Sn -1.75 1.00 0.45", "S -1.93 -0.99 -1.41", "S -1.85 3.41 1.70", "S -3.53 2.05 -1.16", "Sn 0.02 -2.01 -0.16", "S 1.90 -3.09 1.31", "S -0.03 -4.20 -1.48", "Sn 1.85 0.77 -1.09", "S 3.45 -0.03 1.20", "S 2.09 -1.37 -2.16", "Sn -0.03 4.21 0.14", "S 1.75 3.17 1.60", "S -0.08 2.19 -1.55", "S -1.82 5.22 -1.38", "Sn 3.68 -2.18 -0.25", "S 3.71 -4.34 -1.57", "Sn 5.50 1.06 -0.08", "S 5.56 -1.04 -1.53", "Sn 3.61 4.22 0.07", "S 3.77 2.21 -1.66", "S 1.80 5.25 -1.34", "S -3.81 -0.08 1.71", "Sn -3.64 -2.08 0.12", "S -1.73 -3.10 1.49"]}, "run_times": ["relaxation with r²SCAN+rVV10 in our DFT code (3 atoms): 7 s on 8 vCPUs (AMD EPYC).", "starting structures, relaxed by the learned potential PET-MAD-S 1.6 (47 atoms): 28 s on 4 vCPUs (AMD EPYC).", "r²SCAN+rVV10 relaxations in our DFT code, with searches for lower electronic states, 36 runs (47 to 48 atoms): 24 to 201 s each on 16 vCPUs (AMD EPYC, Intel Xeon).", "a search for resting places and paths, by the learned potential PET-MAD-S 1.6 (48 atoms): 929 s on 8 vCPUs (AMD EPYC).", "r²SCAN+rVV10 climbing elastic band in our DFT code, with a search for lower electronic states at its top, 8 runs (48 atoms): 112 to 340 s each on 16 vCPUs (AMD EPYC, Intel Xeon).", "single points in our DFT code, with searches for lower electronic states, by r²SCAN+rVV10, rev-vdW-DF2, RPBE, 5 runs (1 to 48 atoms): 33 to 576 s each on 16 vCPUs (AMD EPYC, Intel Xeon).", "HSE06+rVV10 single point in our DFT code, started from r²SCAN+rVV10's, with searches for lower electronic states, 3 runs (48 atoms): 20 to 48 s each on one H100.", "single points in our DFT code, with searches for lower electronic states, by r²SCAN+rVV10 (47 atoms): 268 s on 16 vCPUs (Intel Xeon).", "HSE06+rVV10 single point in our DFT code, started from r²SCAN+rVV10's, with searches for lower electronic states, 2 runs (1 to 47 atoms): 12 to 17 s each on one H200.", "r²SCAN+rVV10 relaxation of the solid metal in our DFT code (2 atoms): 10 s on 8 vCPUs (Intel Xeon)."]}